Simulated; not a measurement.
{"material": "amorphous Ta₀.₉Ca₀.₁O₂.₃₅ on SiGe₃", "family": "amorphous insulators on silicon, germanium and other cubic channels", "design": {"channel": "SiGe3", "host": "Ta", "guest": "Ca", "share": 0.1, "nitrogen": 0}, "what": "one cell of amorphous Ta₀.₉Ca₀.₁O₂.₃₅", "formula": "Ca3Ta26O68", "method": "Quenched from the melt with the learned potential PET-MAD, which also gave the vibrations, and relaxed with its cell in r²SCAN (our DFT code). The gap with vibrations is from one snapshot, so its difference from the gap at rest is noisy. A gap is at Γ. It passes over one filled level for every 20 anions, and up to as many empty ones that are spread over fewer than ten atoms. The optical permittivity is from r²SCAN in VASP.", "check_against_measurements": {"summary": "This method failed its check, against internal photoemission from one group on 12 channels and photoemission from seven groups on silicon. Between channels, a change in the insulator's conduction edge over the channel's valence edge was 0.68 eV off (root mean square), where 0.5 was allowed and predicting no change gives 0.70. A change of insulator was 0.69 eV off for electrons, against 0.64, and 0.87 for holes, against 0.92. Without silica, both were about twice as far off as predicting no change. Against internal photoemission, the conduction edges of insulators other than silica lay 0.5 eV too low on silicon, on average, and 0.5 eV too high on germanium. Barriers for holes were 0.7 eV too high on average, and Al₂O₃'s and HfO₂'s on silicon 0.9 to 2.3 eV too high. Nine of the alloy channels weren't compared, SiGe among them. The channel's gap, which the barrier for electrons subtracts, is unchecked, as are the density, the permittivity and the bonds.", "properties": {}}, "caveats": ["By our own rule, a cell is partly crystallised if its cations' strongest Bragg peak is over half a perfect crystal's. Glassy ones have 0.15 to 0.4 of it, and some lie between.", "The hybrid's gaps of these glasses can miss those of real films by about 2 eV either way. Silica's is 9.9 eV against a measured 8.9 (Afanas'ev and Stesmans, 2000)."], "quench_ps": 13.8, "partly_crystallised": false, "density_g_cm3": 6.312, "optical_permittivity_zz": 3.71, "gap_ev": {"r2scan": 3.97, "hse06": 5.027, "dielectric_dependent_pbe0": 5.976, "dielectric_dependent_pbe0_with_vibrations": 5.661}, "cations": {"Ca": {"anions_around": 6.667, "median_bond_angstrom": 2.467}, "Ta": {"anions_around": 5.692, "median_bond_angstrom": 1.984}}, "largest_force_left_ev_angstrom": 0.473, "structure_from_learned_potential": {"lattice_angstrom": [[11.748, 0.0, 0.0], [0.0, 11.748, 0.0], [0.0, 0.0, 11.748]], "sites_fractional": [["O", 0.5385, 0.8026, 0.1903], ["Ta", 0.8533, 0.4088, 0.8522], ["O", 0.5538, 0.0346, 0.6124], ["O", 0.683, 0.9914, 0.9099], ["Ta", 0.1563, 0.2784, 0.4857], ["O", 0.0003, 0.7048, 0.1236], ["O", 0.352, 0.4392, 0.1217], ["O", 0.3024, 0.7381, 0.9925], ["O", 0.1897, 0.376, 0.6065], ["O", 0.155, 1.0, 0.8087], ["O", 0.5661, 0.7745, 0.5114], ["O", 0.109, 0.5872, 0.9923], ["O", 0.5773, 0.2561, 0.7708], ["O", 0.2139, 0.744, 0.1964], ["Ta", 0.192, 0.0367, 0.6555], ["Ta", 0.9916, 0.5384, 0.1136], ["O", 0.8922, 0.5632, 0.2393], ["O", 0.0838, 0.6521, 0.6671], ["Ta", 0.5607, 0.7464, 0.34], ["O", 0.2587, 0.7114, 0.516], ["O", 0.1918, 0.1261, 0.5064], ["O", 0.2572, 0.2569, 0.1694], ["Ta", 0.8871, 0.9486, 0.5929], ["Ta", 0.0291, 0.9556, 0.9039], ["Ta", 0.231, 0.3907, 0.2602], ["O", 0.4671, 0.2296, 0.5446], ["O", 0.5952, 0.0313, 0.1382], ["O", 0.1891, 0.4895, 0.8011], ["O", 0.5974, 0.9275, 0.3707], ["O", 0.4992, 0.6208, 0.0647], ["O", 0.7661, 0.731, 0.1125], ["O", 0.7687, 0.9801, 0.4833], ["Ta", 0.5081, 0.4873, 0.1691], ["Ta", 0.3378, 0.2947, 0.0255], ["O", 0.6222, 0.4268, 0.0799], ["O", 0.7935, 0.279, 0.9284], ["Ta", 0.6176, 0.3159, 0.9154], ["O", 0.7301, 0.7333, 0.3438], ["O", 0.3965, 0.1493, 0.0321], ["Ta", 0.4623, 0.1602, 0.695], ["O", 0.1098, 0.1863, 0.701], ["O", 0.9817, 0.0949, 0.9417], ["O", 0.0842, 0.6589, 0.4037], ["O", 0.143, 0.8954, 0.6089], ["O", 0.4856, 0.3629, 0.2789], ["Ta", 0.661, 0.0502, 0.2777], ["O", 0.4723, 0.0652, 0.8355], ["O", 0.2788, 0.5382, 0.3161], ["O", 0.1202, 0.9097, 0.0376], ["O", 0.5574, 0.5895, 0.2857], ["Ta", 0.1879, 0.3305, 0.7689], ["Ta", 0.8499, 0.7237, 0.2379], ["Ta", 0.9469, 0.2428, 0.6714], ["O", 0.8051, 0.0653, 0.2289], ["O", 0.1544, 0.8592, 0.3872], ["O", 0.7344, 0.7337, 0.8579], ["O", 0.8768, 0.1039, 0.671], ["Ca", 0.2791, 0.0559, 0.1762], ["Ta", 0.1499, 0.7512, 0.0465], ["O", 0.3331, 0.2546, 0.7424], ["Ta", 0.4622, 0.2367, 0.3817], ["O", 0.0879, 0.764, 0.8783], ["Ta", 0.1028, 0.7456, 0.5394], ["Ta", 0.5208, 0.0252, 0.9803], ["O", 0.6098, 0.1783, 0.9903], ["Ta", 0.0375, 0.9569, 0.347], ["Ta", 0.2459, 0.6926, 0.3511], ["O", 0.1023, 0.3411, 0.3467], ["Ca", 0.687, 0.6094, 0.9896], ["Ta", 0.6297, 0.9176, 0.5439], ["Ta", 0.0794, 0.6106, 0.8223], ["O", 0.9292, 0.8626, 0.2751], ["O", 0.3976, 0.7478, 0.3508], ["O", 0.7004, 0.4613, 0.8589], ["O", 0.8278, 0.3477, 0.7001], ["Ta", 0.777, 0.8775, 0.8438], ["O", 0.5356, 0.846, 0.9431], ["O", 0.345, 0.04, 0.6604], ["Ta", 0.4483, 0.7833, 0.0539], ["O", 0.4606, 0.3584, 0.9407], ["O", 0.8829, 0.8943, 0.9655], ["O", 0.3015, 0.3146, 0.3994], ["O", 0.3973, 0.9415, 0.069], ["Ca", 0.8068, 0.0977, 0.0297], ["O", 0.9862, 0.0263, 0.4858], ["O", 0.9328, 0.5575, 0.819], ["O", 0.6183, 0.1851, 0.3523], ["O", 0.9439, 0.8105, 0.5367], ["O", 0.9292, 0.9117, 0.7587], ["O", 0.8928, 0.4695, 0.0125], ["O", 0.7355, 0.8873, 0.6699], ["O", 0.3999, 0.1147, 0.3166], ["O", 0.1082, 0.4469, 0.166], ["O", 0.0134, 0.337, 0.8021], ["O", 0.9916, 0.2762, 0.5252], ["O", 0.1031, 0.0547, 0.2513], ["O", 0.2131, 0.2958, 0.9302]]}, "structure_after_r2scan": {"lattice_angstrom": [[11.709, 0.07, -0.24], [0.07, 11.438, -0.261], [-0.24, -0.261, 11.626]], "sites_fractional": [["O", 0.533, 0.7881, 0.203], ["Ta", 0.8438, 0.4178, 0.8643], ["O", 0.5661, 0.027, 0.6303], ["O", 0.6915, 0.9826, 0.9108], ["Ta", 0.1499, 0.2901, 0.4875], ["O", 0.1046, 0.6837, 0.1764], ["O", 0.3407, 0.4446, 0.1275], ["O", 0.3069, 0.7161, 0.9681], ["O", 0.1937, 0.3771, 0.6215], ["O", 0.1727, 0.0051, 0.8057], ["O", 0.5723, 0.7645, 0.5248], ["O", 0.0838, 0.6058, 0.9854], ["O", 0.5508, 0.2522, 0.7937], ["O", 0.2861, 0.7856, 0.1724], ["Ta", 0.2013, 0.0494, 0.6533], ["Ta", 0.0216, 0.5324, 0.1222], ["O", 0.9216, 0.5592, 0.246], ["O", 0.0885, 0.6481, 0.6532], ["Ta", 0.5437, 0.7332, 0.3539], ["O", 0.2359, 0.7796, 0.4937], ["O", 0.1877, 0.1333, 0.5022], ["O", 0.2618, 0.2471, 0.1801], ["Ta", 0.9071, 0.9608, 0.5801], ["Ta", 0.0467, 0.9669, 0.8994], ["Ta", 0.2592, 0.3989, 0.2757], ["O", 0.4699, 0.216, 0.5566], ["O", 0.6237, 0.0089, 0.1533], ["O", 0.1769, 0.4857, 0.816], ["O", 0.5833, 0.9211, 0.3783], ["O", 0.497, 0.6077, 0.0655], ["O", 0.7735, 0.6924, 0.1092], ["O", 0.7661, 0.9803, 0.4646], ["Ta", 0.5079, 0.4748, 0.1604], ["Ta", 0.334, 0.2833, 0.0422], ["O", 0.6389, 0.4035, 0.1026], ["O", 0.7909, 0.2744, 0.9224], ["Ta", 0.6184, 0.3124, 0.939], ["O", 0.7201, 0.7202, 0.3505], ["O", 0.4132, 0.1457, 0.0406], ["Ta", 0.457, 0.1387, 0.7028], ["O", 0.0859, 0.1846, 0.694], ["O", 0.9942, 0.1069, 0.9463], ["O", 0.0735, 0.6765, 0.3952], ["O", 0.092, 0.9289, 0.5964], ["O", 0.454, 0.3545, 0.2792], ["Ta", 0.6824, 0.0351, 0.302], ["O", 0.4741, 0.0438, 0.8434], ["O", 0.2585, 0.5619, 0.3142], ["O", 0.1351, 0.9158, 0.0393], ["O", 0.545, 0.5722, 0.2921], ["Ta", 0.1698, 0.3203, 0.776], ["Ta", 0.8375, 0.7042, 0.2505], ["Ta", 0.9288, 0.2582, 0.6579], ["O", 0.8321, 0.0585, 0.2533], ["O", 0.137, 0.8898, 0.3164], ["O", 0.7487, 0.7384, 0.8321], ["O", 0.8554, 0.1177, 0.6464], ["Ca", 0.2554, 0.0307, 0.1937], ["Ta", 0.1691, 0.7523, 0.038], ["O", 0.3003, 0.2021, 0.7289], ["Ta", 0.4565, 0.2274, 0.3932], ["O", 0.0978, 0.7719, 0.8685], ["Ta", 0.0865, 0.7554, 0.5366], ["Ta", 0.5307, 0.0147, 0.9922], ["O", 0.622, 0.1686, 0.007], ["Ta", 0.997, 0.986, 0.3014], ["Ta", 0.2214, 0.7327, 0.3267], ["O", 0.1166, 0.3613, 0.3478], ["Ca", 0.6551, 0.653, 0.9629], ["Ta", 0.6368, 0.9126, 0.5439], ["Ta", 0.0713, 0.6129, 0.8115], ["O", 0.9157, 0.8446, 0.2452], ["O", 0.3872, 0.7443, 0.3625], ["O", 0.6901, 0.4667, 0.883], ["O", 0.8143, 0.3647, 0.701], ["Ta", 0.7936, 0.8846, 0.8317], ["O", 0.5425, 0.8295, 0.9689], ["O", 0.3498, 0.0061, 0.6401], ["Ta", 0.4331, 0.7791, 0.0711], ["O", 0.4642, 0.3632, 0.9804], ["O", 0.9033, 0.8959, 0.958], ["O", 0.3083, 0.323, 0.4226], ["O", 0.4006, 0.9447, 0.0716], ["Ca", 0.8217, 0.0992, 0.0394], ["O", 0.9733, 0.0401, 0.4544], ["O", 0.924, 0.5628, 0.8084], ["O", 0.6155, 0.175, 0.3539], ["O", 0.9258, 0.8056, 0.5187], ["O", 0.9438, 0.9345, 0.753], ["O", 0.9171, 0.4606, 0.0118], ["O", 0.7614, 0.893, 0.6564], ["O", 0.3861, 0.1023, 0.3344], ["O", 0.1287, 0.4259, 0.1519], ["O", 0.0032, 0.3383, 0.8024], ["O", 0.9837, 0.2994, 0.5185], ["O", 0.0637, 0.0886, 0.2168], ["O", 0.2186, 0.2784, 0.9269]]}, "run_times": ["r²SCAN and HSE06 on the channel's crystal in our DFT code (8 atoms): 227 s on 16 vCPUs (AMD EPYC).", "melt, quench and vibrations of the glass with PET-MAD, 6 runs (97 atoms): 1,862 to 2,019 s each on 4 vCPUs (AMD EPYC).", "r²SCAN relaxation of the glass in our DFT code, 6 runs (97 atoms): 222 to 972 s each on 16 vCPUs (Intel Xeon).", "levels of the glass in our DFT code, once with HSE06 and twice with dielectric-dependent PBE0, 6 runs (97 atoms): 283 to 725 s each on 16 vCPUs (Intel Xeon).", "melt and quench of the insulator on the channel with PET-MAD, 10 runs (224 atoms): 659 to 1,259 s each on 16 vCPUs (AMD EPYC, Intel Xeon).", "r²SCAN relaxation of the stack in our DFT code, 10 runs (224 atoms): 256 to 827 s each on 16 vCPUs (AMD EPYC, Intel Xeon)."]}